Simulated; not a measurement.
{"title": "Selective deposition: binding and first reactions of Al(iBu)₃ [triisobutylaluminium] on bare Cu(111)", "notation": "A star marks what is bound to the surface. iBu is isobutyl.", "series": [{"series": "Selective deposition: Al(iBu)₃ [triisobutylaluminium] on each surface", "what_changes": "the surface"}, {"series": "Selective deposition: each precursor on bare Cu(111)", "what_changes": "the precursor"}], "method": {"slab": "The slab was cut from the bulk crystal, with 4 atomic layers. The lowest 2 are held at the bulk's places. Its pattern was then repeated in a wider cell. For this record DFT relaxed all but the 54 held atoms of the slab's 108 (Cu₁₀₈), in a periodic cell of 13.08 by 13.08 Å at 120° (1.48 nm²) that is 30 Å high.", "dft": "Plane-wave PAW DFT, with a cutoff of 510 eV (around which the plane waves fade out), a 3×3 mesh of k-points shifted from Γ by 0.5 and 0.5 of a step, Gaussian smearing of 0.2 eV and a dipole correction. Each gas is one molecule in a box, at the same cutoff. Structures were converged on r²SCAN+rVV10's own forces, to 0.03 eV/Å unless a doubt says otherwise, by our optimiser, in which a learned potential only chooses the next point. Each energy is then a single point with a search for lower electronic states, magnetic ones included. The values in optB88-vdW, rev-vdW-DF2 and RPBE are such single points on r²SCAN+rVV10's structures, and not those methods' own minima or saddles. RPBE has no dispersion term, so can put a state that dispersion binds, as it does a large adsorbed molecule, far too high. The values on a finer k-mesh are single points on the same structures.", "search_for_poses": "Poses of the whole molecule were proposed by the learned potential PET-MAD-S 1.6.0 and another learned potential, from 240 starts and by brief heating. DFT relaxed 6 of the lowest. The bound state is the lowest that stayed whole, of those and of the reactions' own starts, and a lower one may exist.", "search_for_reactions": "The sorts of reaction were chosen by rule, from the molecule's groups and the face's sites. Each was searched with the potential PET-MAD (PET-MAD-S 1.6, learned from r²SCAN without spin), with D3(BJ) added, from many docked starts at a few sites of each kind and from the lowest poses, by climbing from half-made bonds and by driving them. DFT followed the likeliest paths of the likeliest sorts, going by their tops and by how firmly their products are held. A product is its own path's, and a lower one may lie at another site. A saddle has a negative curvature in DFT, and was followed down on both sides. No barrier was searched for between the gas, the bound state and a path's own start. A lower path, or another reaction altogether, may exist.", "warnings": "The optimiser's points go through the program's interface for dynamics, which can warn of a trajectory's energy whenever the search jumps to an unrelated structure. A real change of electronic state at a given structure shows against its single point, and is then listed as a doubt.", "states": "All of these are r²SCAN+rVV10's, unless a key names another method. An atom's number is its place in the cell, and a bonded neighbour is any atom within about 1.3 times the sum of the covalent radii, which at a saddle can be a mere contact. Energies count from the surface before the step, with any arriving gas far away. An imaginary wavenumber is from DFT's curvature along a direction that the optimiser's model gave, so its size is a lower limit. Bader's charges are left out where their basins were doubtful, and on a slab with covalent bonds between like atoms, where their signs can mislead. Löwdin's are on another scale, and are too positive by the electrons that their orbitals miss, as their mean shows. Where a molecule has no bound empty level, its LUMO is a state of its box. A d band's centre is taken from 10 eV below the Fermi level to 5 eV above. The dipole is the whole cell's, and is positive where its positive end is on top. Lists of vibrations hold the other atoms still, and so can give a smaller imaginary one. Positions are those of the molecule and the atoms that hold it, with the vacuum along +z."}, "known_errors": ["This method's transition states missed our check against measurements: r²SCAN+rVV10 put 18 of 19, mostly of small molecules on silicon and metals, lower against the gas than experiments do, and was off by 0.38 eV on average (76% of their mean size, or 3.7 decades in a rate at 250 °C), and rev-vdW-DF2 by 0.30 eV (59%). A second check judged r²SCAN+rVV10's mean errors by pass marks that we fixed beforehand. Its measurements are mostly of small molecules, and its desorptions mostly of weakly bound ones, near 200 K. The 55 free-energy barriers to desorption from metals were 22% off, mostly too high, which passes, but is no better than guessing one value for all (rev-vdW-DF2 was 30% off, mostly too low, and misses). Without Au and Ag r²SCAN+rVV10's error is 32%, which would miss. The 31 on bare oxides and graphite were 18% off, which passes (rev-vdW-DF2 was 29% off, and misses). The 20 prefactors of desorption were 1.5 decades off, mostly too high, which only just passes, but is no better than guessing one value for all. The 16 free-energy barriers to a first reaction on metals were 26% off, mostly too low, which misses (rev-vdW-DF2 was 26% off, mostly too low, and misses). The 14 free-energy barriers to a layer's decomposition on metals were 51% off, mostly too high, which misses, and is no better than guessing one value for all (rev-vdW-DF2 was 50% off, and misses). The worst was four times too high, in a perfect layer that left its fragments no free site, and 3 more layers gave no value. The 10 chances that a precursor reacts at a collision were 4.2 decades off, too high in 8, which misses, and is no better than guessing one value for all (rev-vdW-DF2 was 4.0 decades off, too high in 8, and misses). About half of those references are our estimates from the dose that saturates a face, whereas the calculation is for its best site. The 12 chances that H₂ or CH₄ reacts at a collision with a metal were 1.6 decades off, too high in 12, which passes (rev-vdW-DF2 was 1.0 decades off, too high in 10, and passes). The 43 full layers' densities were 27% off, which misses. On metals the outcome was right for 42 of 43 molecules that react on heating, and 18 of 27 that leave whole, which misses. Another 5 of its slowest cases hadn't ended. No rate was checked for a precursor of Mo, Ru or Hf, on a native oxide, or for any precursor on a layer.", "In r²SCAN+rVV10, 39 bound states moved by 0.02 eV on average (1% of the binding), and by 0.2 eV at most. The tops of 34 fastest reactions moved by 0.11 eV (11% of the barrier): four were lower by 0.1 to 0.5 eV, and three were higher, the worst by 0.8 and 1.2 eV. Once a slower reaction's top fell by 0.5 eV, which made it the fastest. Both searches share their potentials and their rules for sites, so they can miss the same path.", "Outside the rates, energies are electronic ones, extrapolated to no smearing, with no zero-point, thermal or entropy terms and no spin–orbit coupling. They hold for this slab and coverage, and the slab's size wasn't varied for this case.", "The face is one ideal slab, without steps, defects or impurities other than any that its description names, and it carries one such molecule in each cell.", "These are calculated steps on ideal slabs, and no forecast of whether or where a film grows, even where the methods agree. A rule that we built on such steps called 22 of 50 published cases of selective deposition rightly (44%), where always saying “no selectivity” gets 25."], "binding": {"value": {"quantity": "adsorption energy, which is negative where it binds. With its sign turned it's the barrier to desorption, if none lies in the way of adsorption", "eV": {"r²SCAN+rVV10": -1.83, "optB88-vdW": -1.56, "rev-vdW-DF2": -1.35, "RPBE": 1.04, "r²SCAN+rVV10 on a finer k-mesh": -1.83}, "agreement": "The slab's 3 methods with dispersion agree on the sign, and span 0.48 eV, or 26% of r²SCAN+rVV10's value. RPBE, without dispersion, has the opposite sign to r²SCAN+rVV10."}, "relaxed_poses_above_the_lowest_in_r²SCAN+rVV10_eV": "0.00, 0.06, 0.07, 0.13, 0.14, 0.17. These are the relaxations' own energies, before any search for a lower magnetic state.", "held_by": "3 bonds between its Al and the face's Cu", "shortest_distances_Å": {"its Al to the face's Cu": 2.73}, "its_most_stretched_bond": "Al–C, by 3%", "states": {"the surface alone": {"bonded_neighbours_Å": {"Cu84": "9 Cu at 2.50 to 2.52", "Cu85": "9 Cu at 2.50 to 2.52"}, "bader_charges_e": {"Cu84": -0.03, "Cu85": -0.03}, "work_function_eV": 4.94, "d_band_centres_from_the_fermi_level_eV": {"Cu84": -2.64, "Cu85": -2.64}, "dipole_e_Å": 0.01}, "the free molecule": {"bonded_neighbours_Å": {"Al109": "C126 1.96, C113 1.97, C139 1.97"}, "bader_charges_e": {"Al109": 2.32}, "homo_lumo_gap_eV": {"r²SCAN+rVV10": 5.08}}, "the bound molecule": {"bonded_neighbours_Å": {"Cu84": "9 Cu at 2.50 to 2.54, Al109 2.73", "Cu85": "9 Cu at 2.50 to 2.54, Al109 2.73", "Al109": "C126 2.03, C139 2.03, C113 2.03, Cu85 2.73, Cu84 2.73, Cu104 2.73"}, "bader_charges_e": {"Cu84": -0.09, "Cu85": -0.09, "Al109": 2.23, "sum over the atoms from the gas": 0.01}, "work_function_eV": 4.49, "dipole_e_Å": 0.38}}, "vibrations": {"method": "r²SCAN+rVV10, harmonic, with imaginary wavenumbers written as negative", "moving_atoms": "C12H27Al", "zero_point_energy_less_the_reactants_eV": -0.13, "wavenumbers_per_cm": [3088, 3087, 3087, 3073, 3072, 3072, 3066, 3066, 3066, 3063, 3063, 3063, 3003, 3002, 3001, 2991, 2990, 2989, 2988, 2987, 2987, 2899, 2896, 2896, 2618, 2609, 2609, 1489, 1487, 1487, 1484, 1483, 1483, 1471, 1471, 1471, 1465, 1464, 1462, 1408, 1406, 1406, 1392, 1391, 1391, 1375, 1375, 1374, 1289, 1287, 1287, 1260, 1256, 1256, 1214, 1210, 1209, 1176, 1176, 1176, 1156, 1152, 1152, 1078, 1077, 1061, 1010, 995, 995, 965, 963, 963, 950, 947, 947, 896, 896, 895, 823, 823, 823, 624, 623, 622, 556, 556, 538, 426, 426, 416, 379, 373, 373, 343, 343, 278, 259, 258, 251, 234, 233, 233, 207, 185, 185, 152, 108, 108, 103, 87, 86, 76, 76, 74, 44, 44, 39, 32, 31, 21]}, "positions_Å": "Cu84 0.72 26.45 12.17; Cu85 2.89 27.68 12.17; Cu104 0.74 28.94 12.18; Al109 1.45 27.69 14.50; C110 -1.85 28.73 15.71; C111 -0.93 29.77 15.09; C112 -1.18 31.15 15.68; C113 0.55 29.39 15.12; H114 -2.89 29.07 15.70; H115 -1.80 27.78 15.18; H116 -1.57 28.54 16.75; H117 -1.24 29.84 14.01; H118 -0.56 31.91 15.18; H119 -0.92 31.16 16.75; H120 -2.22 31.45 15.58; H121 0.86 29.32 16.18; H122 1.13 30.25 14.74; C123 -0.24 23.68 15.68; C124 0.84 24.59 15.09; C125 2.19 24.30 15.71; C126 0.42 26.06 15.13; H127 -1.20 23.84 15.18; H128 0.03 22.62 15.57; H129 -0.38 23.89 16.74; H130 0.93 24.29 14.01; H131 2.42 23.23 15.69; H132 3.00 24.82 15.19; H133 2.21 24.63 16.76; H134 0.34 26.35 16.19; H135 -0.60 26.13 14.75; C136 4.01 30.03 15.70; C137 4.45 28.71 15.09; C138 5.77 28.23 15.68; C139 3.38 27.62 15.13; H140 4.82 30.76 15.68; H141 3.16 30.46 15.16; H142 3.71 29.89 16.74; H143 4.66 28.93 14.01; H144 6.11 27.32 15.19; H145 6.55 28.99 15.57; H146 5.65 28.02 16.75; H147 3.83 26.69 14.76; H148 3.16 27.40 16.19"}, "reactions": [{"sort": "scission of one of its C–H bonds", "equation": "Al(iBu)₃ → AlC₈H₁₈* + C₄H₈* + H*, in which further bonds part too", "reacting_bonds": {"where_the_path's_search_began": "at a C bonded to three C and one H, with the molecule's H brought to a Cu atom bonded to nine Cu, and its C to a Cu atom bonded to nine Cu", "bonds_to_break": ["C111–H117"], "pairs_that_the_search_drew_together": ["H117–Cu82", "C111–Cu83"]}, "outcome": "One saddle was found on the path. The product has a lower form, which a learned potential found and DFT relaxed, and the way to it wasn't calculated. The reaction energy is that form's.", "doubts": ["Some of these results are doubtful; see the notes after them."], "values": [{"quantity": "barrier, from the bound molecule to the highest saddle", "eV": {"optB88-vdW": 0.95, "RPBE": 0.99, "r²SCAN+rVV10 on a finer k-mesh": 0.91}}, {"quantity": "energy of the highest saddle, from the reactants apart", "eV": {"optB88-vdW": -0.61, "rev-vdW-DF2": -0.46, "RPBE": 2.02, "r²SCAN+rVV10 on a finer k-mesh": -0.92}}, {"quantity": "reaction energy with all the products on the surface, from the reactants apart", "eV": {"r²SCAN+rVV10": -2.01, "optB88-vdW": -1.65, "rev-vdW-DF2": -1.48, "RPBE": 0.82, "r²SCAN+rVV10 on a finer k-mesh": -2.02}, "agreement": "The slab's 3 methods with dispersion agree on the sign, and span 0.53 eV, or 26% of r²SCAN+rVV10's value. RPBE, without dispersion, has the opposite sign to r²SCAN+rVV10."}], "states": [{"state": "the path's start", "is": "a minimum", "energy_eV": -1.79, "lengths_Å": {"C111–H117": 1.12, "H117–Cu82": 2.83, "C111–Cu83": 3.05}, "bonded_neighbours_Å": {"Cu82": "9 Cu at 2.48 to 2.55", "Cu83": "9 Cu at 2.49 to 2.55", "C111": "H117 1.12, C110 1.52, C112 1.52, C113 1.52", "H117": "C111 1.12"}, "bader_charges_e": {"Cu82": 0.0, "Cu83": 0.02, "C111": 0.09, "H117": -0.09, "sum over the atoms from the gas": -0.01}, "work_function_eV": 4.5, "dipole_e_Å": 0.37, "other_bonds_since_the_reactants": "Cu89–Al109, Cu94–Al109 and Cu99–Al109 formed"}, {"state": "the saddle", "is": "a saddle", "lengths_Å": {"C111–H117": 1.76, "H117–Cu82": 1.85, "C111–Cu83": 3.21}, "imaginary_wavenumber_per_cm": 729, "bonded_neighbours_Å": {"Cu82": "H117 1.85, 9 Cu at 2.48 to 2.55", "Cu83": "H117 1.80, 9 Cu at 2.48 to 2.54", "C111": "C113 1.43, C112 1.50, C110 1.50", "H117": "Cu83 1.80, Cu82 1.85"}, "bader_charges_e": {"Cu82": 0.07, "Cu83": 0.08, "C111": 0.0, "H117": -0.25, "sum over the atoms from the gas": 0.08}, "work_function_eV": 4.17, "dipole_e_Å": 0.64, "other_bonds_since_the_reactants": "Cu89–Al109, Cu94–Al109 and Cu99–Al109 formed"}, {"state": "the path's end", "is": "a minimum", "lengths_Å": {"C111–H117": 3.68, "H117–Cu82": 1.71, "C111–Cu83": 3.69}, "bonded_neighbours_Å": {"Cu82": "H117 1.71, 9 Cu at 2.50 to 2.56", "Cu83": "H117 1.73, 9 Cu at 2.50 to 2.56", "C111": "C113 1.35, C110 1.49, C112 1.49", "H117": "Cu82 1.71, Cu94 1.72, Cu83 1.73"}, "bader_charges_e": {"Cu82": 0.07, "Cu83": 0.08, "C111": -0.01, "H117": -0.3, "sum over the atoms from the gas": 0.27}, "work_function_eV": 4.17, "dipole_e_Å": 0.63, "other_bonds_since_the_reactants": "Cu83–H117, Cu89–Al109, Cu94–H117, Cu99–Al109 and Cu108–Al109 formed, and Al109–C113 parted"}, {"state": "the settled product", "bonded_neighbours_Å": {"Cu82": "9 Cu at 2.49 to 2.53", "Cu83": "H117 1.73, 9 Cu at 2.51 to 2.55", "C111": "C113 1.35, C110 1.49, C112 1.49", "H117": "Cu98 1.72, Cu83 1.73, Cu94 1.73"}, "bader_charges_e": {"Cu82": -0.03, "Cu83": 0.08, "C111": -0.02, "H117": -0.31}, "work_function_eV": 4.15, "dipole_e_Å": 0.65}], "vibrations_at_its_top": {"method": "r²SCAN+rVV10, harmonic, with imaginary wavenumbers written as negative", "moving_atoms": "C12H27Al", "zero_point_energy_less_the_reactants_eV": -0.28, "wavenumbers_per_cm": [3127, 3119, 3113, 3078, 3071, 3070, 3065, 3060, 3060, 3058, 3048, 3030, 3027, 3005, 2991, 2989, 2988, 2980, 2979, 2962, 2955, 2952, 2916, 2915, 2764, 2645, 1493, 1488, 1487, 1483, 1481, 1476, 1470, 1467, 1463, 1456, 1450, 1446, 1437, 1417, 1412, 1393, 1390, 1383, 1372, 1371, 1370, 1328, 1317, 1309, 1290, 1289, 1258, 1210, 1210, 1181, 1177, 1162, 1154, 1112, 1073, 1066, 1056, 1021, 1018, 1003, 989, 965, 961, 952, 950, 931, 906, 902, 895, 885, 827, 825, 822, 762, 663, 631, 625, 598, 561, 556, 465, 432, 424, 402, 390, 377, 355, 347, 315, 283, 273, 269, 243, 229, 221, 206, 203, 181, 160, 154, 141, 140, 116, 106, 90, 85, 71, 64, 57, 36, 30, 23, 15, -747]}, "positions_Å": {"the saddle": "Cu82 -1.46 5.02 12.18; Cu83 -1.46 2.54 12.15; Cu89 -5.79 5.03 12.15; Cu94 -3.65 3.79 12.25; Cu99 -3.66 6.30 12.19; Al109 -4.78 5.24 14.54; C110 -1.15 4.63 15.43; C111 -2.16 3.57 15.11; C112 -1.65 2.16 15.17; C113 -3.53 3.80 15.45; H114 -0.20 4.45 14.92; H115 -1.51 5.63 15.19; H116 -0.96 4.59 16.51; H117 -2.07 3.73 13.36; H118 -0.69 2.04 14.67; H119 -2.36 1.44 14.78; H120 -1.50 1.92 16.24; H121 -3.60 4.44 16.34; H122 -4.11 2.89 15.56; C123 -3.88 9.50 15.39; C124 -4.78 8.27 15.27; C125 -5.78 8.25 16.42; C126 -3.95 6.98 15.18; H127 -3.16 9.55 14.56; H128 -4.46 10.43 15.39; H129 -3.30 9.45 16.32; H130 -5.36 8.38 14.33; H131 -6.37 9.17 16.43; H132 -6.47 7.41 16.35; H133 -5.25 8.18 17.37; H134 -3.59 6.74 16.19; H135 -3.04 7.19 14.60; C136 -6.91 2.43 15.47; C137 -7.53 3.77 15.11; C138 -8.89 3.96 15.79; C139 -6.61 4.96 15.33; H140 -6.58 2.43 16.52; H141 -7.62 1.61 15.34; H142 -6.04 2.22 14.84; H143 -7.76 3.72 14.02; H144 -9.36 4.89 15.47; H145 -9.57 3.13 15.55; H146 -8.77 3.99 16.88; H147 -7.16 5.88 15.09; H148 -6.39 5.03 16.41", "the settled product": "Cu82 -1.44 5.06 12.13; Cu83 -1.45 2.52 12.18; Cu89 -5.81 5.05 12.11; Cu94 -3.63 3.79 12.21; Cu98 -3.63 1.28 12.16; Cu99 -3.64 6.28 12.14; Cu108 -5.81 7.53 12.17; Al109 -5.05 6.12 14.29; C110 -1.94 -0.37 15.31; C111 -2.97 -1.42 15.06; C112 -2.55 -2.83 15.33; C113 -4.23 -1.11 14.68; H114 -1.04 -0.55 14.71; H115 -2.30 0.63 15.09; H116 -1.62 -0.41 16.36; H117 -2.91 2.51 13.12; H118 -1.66 -3.09 14.75; H119 -3.34 -3.55 15.09; H120 -2.28 -2.93 16.38; H121 -4.56 -0.07 14.63; H122 -5.01 -1.87 14.64; C123 -2.39 9.21 15.92; C124 -3.63 8.64 15.24; C125 -4.89 9.40 15.63; C126 -3.78 7.13 15.44; H127 -1.49 8.71 15.57; H128 -2.28 10.28 15.71; H129 -2.46 9.08 17.00; H130 -3.47 8.82 14.14; H131 -4.79 10.47 15.43; H132 -5.75 9.03 15.06; H133 -5.10 9.26 16.69; H134 -4.08 6.94 16.48; H135 -2.81 6.64 15.30; C136 -4.52 3.23 15.98; C137 -5.88 3.40 15.31; C138 -6.94 2.53 15.97; C139 -6.29 4.88 15.25; H140 -4.22 2.18 16.01; H141 -3.73 3.78 15.44; H142 -4.54 3.61 17.00; H143 -5.77 3.04 14.26; H144 -7.89 2.61 15.44; H145 -6.64 1.47 15.96; H146 -7.10 2.83 17.01; H147 -7.31 4.95 14.83; H148 -6.36 5.26 16.28"}, "notes_on_the_results": {"doubts": ["By the path's end, Cu89–Al109, Cu99–Al109 and Cu108–Al109 formed, and Al109–C113 parted too. The energies include that.", "Another proposed path, which might be lower, came to nothing in DFT. It reacted in another way first."]}}, {"sort": "scission of its Al–iBu bond", "equation": "Al(iBu)₃ → Al(iBu)₂* + iBu*", "reacting_bonds": {"where_the_path's_search_began": "with the molecule's Al brought to a Cu atom bonded to nine Cu, and its C to a Cu atom bonded to nine Cu", "bonds_to_break": ["Al109–C126"], "pairs_that_the_search_drew_together": ["Al109–Cu104", "C126–Cu84"]}, "outcome": "One saddle was found on the path.", "values": [{"quantity": "barrier, from the bound molecule to the highest saddle", "eV": {"r²SCAN+rVV10": 0.18, "optB88-vdW": 0.24, "rev-vdW-DF2": 0.18, "RPBE": 0.18, "r²SCAN+rVV10 on a finer k-mesh": 0.19}, "agreement": "The slab's 3 methods with dispersion span 0.06 eV, or 33% of r²SCAN+rVV10's value."}, {"quantity": "energy of the highest saddle, from the reactants apart", "eV": {"r²SCAN+rVV10": -1.66, "optB88-vdW": -1.32, "rev-vdW-DF2": -1.17, "RPBE": 1.22, "r²SCAN+rVV10 on a finer k-mesh": -1.64}, "agreement": "The slab's 3 methods with dispersion agree on the sign, and span 0.49 eV, or 30% of r²SCAN+rVV10's value. RPBE, without dispersion, has the opposite sign to r²SCAN+rVV10."}, {"quantity": "reaction energy with all the products on the surface, from the reactants apart", "eV": {"r²SCAN+rVV10": -1.92, "optB88-vdW": -1.46, "rev-vdW-DF2": -1.35, "RPBE": 0.96}}], "states": [{"state": "the saddle", "is": "a saddle", "energy_eV": -1.66, "lengths_Å": {"Al109–C126": 3.03, "Al109–Cu104": 2.46, "C126–Cu84": 2.05}, "imaginary_wavenumber_per_cm": 84, "bonded_neighbours_Å": {"Cu84": "C126 2.05, 9 Cu at 2.54 to 2.74, Al109 2.84", "Cu104": "9 Cu at 2.46 to 2.56, Al109 2.46", "Al109": "C113 1.99, C139 2.00, Cu104 2.46, Cu85 2.58, Cu84 2.84", "C126": "H135 1.10, H134 1.11, C124 1.53, Cu84 2.05"}, "bader_charges_e": {"Cu84": 0.07, "Cu104": -0.38, "Al109": 2.08, "C126": -0.26, "sum over the atoms from the gas": 0.27}, "loewdin_charges_e": {"Cu84": 0.48, "Cu104": 0.32, "Al109": 0.28, "C126": -0.63, "mean of all atoms": 0.17}, "work_function_eV": 4.3, "dipole_e_Å": 0.53, "other_bonds_since_the_reactants": "Cu85–Al109 formed"}, {"state": "the path's end", "is": "a minimum", "energy_eV": -1.92, "lengths_Å": {"Al109–C126": 5.17, "Al109–Cu104": 2.61, "C126–Cu84": 2.22}, "bonded_neighbours_Å": {"Cu84": "C126 2.22, 9 Cu at 2.48 to 2.56", "Cu104": "9 Cu at 2.50 to 2.54, Al109 2.61", "Al109": "C139 2.00, C113 2.00, Cu105 2.52, Cu104 2.61, Cu101 2.66", "C126": "H135 1.11, H134 1.11, C124 1.55, Cu83 2.20, Cu84 2.22, Cu86 2.30"}, "bader_charges_e": {"Cu84": 0.12, "Cu104": -0.25, "Al109": 2.01, "C126": -0.37, "sum over the atoms from the gas": 0.17}, "loewdin_charges_e": {"Cu84": 0.37, "Cu104": 0.28, "Al109": 0.26, "C126": -0.73, "mean of all atoms": 0.17}, "work_function_eV": 4.23, "dipole_e_Å": 0.59, "other_bonds_since_the_reactants": "Cu83–C126, Cu86–C126, Cu101–Al109 and Cu105–Al109 formed"}]}], "rates": {"about": "Rates are by transition-state theory, from each named method's energies on r²SCAN+rVV10's structures, with a value for each temperature. The spread is the range of the methods' logarithms. rev-vdW-DF2 and optB88-vdW are close kin, so their agreement shows little. Gases are ideal, with their translation, rigid rotation, symmetry number and spin. Calculated vibrations are r²SCAN+rVV10's harmonic ones, of the whole molecule and of the surface's light atoms that it engages. A small imaginary one counts as real, and any under 50 cm⁻¹ is raised to that. Every site is taken to cover 0.2 nm², to match the calculated one, to ignore its neighbours and to trap each molecule that strikes it while it's empty. Desorption follows from that by detailed balance. “At once” marks a constant over kT/h, about 10¹³ s⁻¹, where this theory fails and no spread is given. A reaction's rate is how fast an unreacted site is converted for good, if that were its only reaction. A product can fall back until its by-product leaves, or until a further step uses it up, which is assumed to take a second. Only the time that a site spends unreacted is counted, so a rate can exceed that step's. An H atom that splits off an arriving molecule on a metal is assumed not to return. The rate includes the wait for a molecule, so it can't exceed the collisions, and methods that all reach that limit may still differ on the barrier. Tunnelling, other conformers and a weakly bound molecule's free gliding are left out, so the spread isn't the whole error. These are single steps on an ideal face, and not rates of growth.", "celsius": [150, 250, 350, 450], "gas_pressure_Pa": 10, "log10_collisions_with_a_site_per_second": [4.3, 4.2, 4.2, 4.1], "the_whole_molecule": {"vibrations": "calculated", "entropy_of_adsorption_J_per_mol_K_at_250_C_and_1_bar": -202, "desorption": {"log10_prefactor_per_second_at_250_C": 18.6, "arrhenius_activation_energy_eV_at_250_C": {"r²SCAN+rVV10": 1.86, "rev-vdW-DF2": 1.38, "optB88-vdW": 1.59}, "log10_rate_constant_per_second": {"r²SCAN+rVV10": [-3.7, 0.6, 3.5, 5.5], "rev-vdW-DF2": [2.1, 5.3, 7.4, 8.9], "optB88-vdW": [-0.4, 3.2, 5.7, 7.4], "spread": [5.8, 4.7, 3.9, 3.4]}}, "log10_share_of_sites_taken_if_it_did_not_react": {"r²SCAN+rVV10": [0.0, 0.0, -0.1, -1.4], "rev-vdW-DF2": [0.0, -1.1, -3.2, -4.7], "optB88-vdW": [0.0, 0.0, -1.5, -3.3], "spread": [0.0, 1.1, 3.1, 3.3]}}, "reactions": [{"equation": "Al(iBu)₃ → AlC₈H₁₈* + C₄H₈* + H*, in which further bonds part too", "note": "By r²SCAN+rVV10 at 250 °C its H could return within a second, so its rate holds only if that H is carried off.", "vibrations": "calculated", "over_its_transition_state_from_the_bound_molecule": {"log10_prefactor_per_second_at_250_C": 12.4, "arrhenius_activation_energy_eV_at_250_C": {"r²SCAN+rVV10": 0.78, "rev-vdW-DF2": 0.78, "optB88-vdW": 0.83}, "log10_rate_constant_per_second": {"rev-vdW-DF2": [4.9, 7.0], "optB88-vdW": [2.5, 4.4, 5.7, 6.6]}}, "log10_reverse_rate_constant_per_second": {"rev-vdW-DF2": [-0.4, 1.8, 3.3, 4.3], "optB88-vdW": [-0.6, 1.6, 4.2]}, "log10_chance_that_a_colliding_molecule_reacts_before_it_leaves": {"r²SCAN+rVV10": [0.0, 0.0, 0.0, 0.0], "rev-vdW-DF2": [0.0, -0.5], "optB88-vdW": [0.0, 0.0, -0.3, -0.8]}, "log10_rate_per_site_per_second_if_it_were_the_only_reaction": {"r²SCAN+rVV10": [4.1, 4.2, 4.1], "rev-vdW-DF2": [3.7, 2.9, 2.2], "optB88-vdW": [2.5, 4.0, 3.3]}}, {"equation": "Al(iBu)₃ → Al(iBu)₂* + iBu*", "note": "By r²SCAN+rVV10 at 150 °C its product mostly falls back, so its rate rests on the assumed further step, and would be higher if that is quicker, as when its parts move apart on the metal or one of them desorbs.", "vibrations": "calculated", "over_its_transition_state_from_the_bound_molecule": {"log10_prefactor_per_second_at_250_C": 12.3, "log10_rate_constant_per_second": {"r²SCAN+rVV10": [10.0, 10.4, 10.7, 10.9], "rev-vdW-DF2": [9.9, 10.4, 10.7, 10.9], "optB88-vdW": [9.2, 9.8, 10.2, 10.5], "spread": [0.8, 0.6, 0.5, 0.4]}}, "log10_rate_per_site_per_second_if_it_were_the_only_reaction": {"r²SCAN+rVV10": [1.5, 1.4, -0.2], "rev-vdW-DF2": [0.5, -0.6, -2.7, -4.2], "optB88-vdW": [-0.8, -0.6, -1.8, -3.5]}}]}, "run_times": ["placing of the adsorbate's starts, by geometry alone: 9 s on 4 vCPUs (AMD EPYC).", "relaxations with a learned potential, and not DFT, 2 runs (148 atoms): 2 to 64 s each on one shared H100.", "anneals by molecular dynamics, and relaxations with a learned potential, and not DFT, 3 runs (148 atoms): 56 to 74 s each on one shared H100.", "search for poses with the learned potential PET-MAD-S 1.6.0 and D3 (148 atoms): 2,852 s on 16 vCPUs (AMD EPYC).", "r²SCAN+rVV10 relaxation, with the learned potential PET-MAD choosing the steps, 9 runs (108 to 148 atoms): 86 to 1,175 s each on 32 vCPUs (AMD EPYC, Intel Xeon).", "r²SCAN+rVV10 single point, with a search for lower electronic states, 12 runs (108 to 148 atoms): 695 to 4,791 s each on 32 vCPUs (AMD EPYC, Intel Xeon).", "r²SCAN+rVV10 relaxation of a molecule in the DFT code, with the learned potential PET-MAD choosing the steps (40 atoms): 83 s on 16 vCPUs (AMD EPYC).", "r²SCAN+rVV10 single point of a molecule in the DFT code, with a search for lower electronic states, 2 runs (40 atoms): 36 to 105 s each on 16 vCPUs (AMD EPYC, Intel Xeon).", "search for the step's paths with the learned potential PET-MAD and D3(BJ), 2 runs (148 atoms): 7,270 to 7,909 s each on 16 vCPUs (AMD EPYC).", "r²SCAN+rVV10 search for saddles and their ends in the DFT code, with the learned potential PET-MAD choosing the steps, 2 runs (148 atoms): 7,639 to 10,007 s each on 32 vCPUs (Intel Xeon).", "rev-vdW-DF2 single point of a molecule in the DFT code, with a search for lower electronic states (40 atoms): 41 s on 16 vCPUs (AMD EPYC).", "optB88-vdW single point of a molecule in the DFT code, with a search for lower electronic states (40 atoms): 54 s on 16 vCPUs (Intel Xeon).", "RPBE single point of a molecule in the DFT code, with a search for lower electronic states (40 atoms): 68 s on 16 vCPUs (Intel Xeon).", "rev-vdW-DF2 single point, with a search for lower electronic states, 3 runs (108 to 148 atoms): 396 to 496 s each on 32 vCPUs (AMD EPYC, Intel Xeon).", "optB88-vdW single point, with a search for lower electronic states, 3 runs (108 to 148 atoms): 273 to 573 s each on 32 vCPUs (AMD EPYC).", "RPBE single point, with a search for lower electronic states, 3 runs (108 to 148 atoms): 488 to 794 s each on 32 vCPUs (AMD EPYC, Intel Xeon).", "r²SCAN+rVV10 single point, with a search for lower electronic states (108 atoms): 1,903 s on 60 vCPUs (AMD EPYC).", "rev-vdW-DF2 single points on 3 structures in the DFT code, with a search for lower electronic states, 2 runs (148 atoms): 1,292 to 2,271 s each on 32 vCPUs (AMD EPYC, Intel Xeon).", "optB88-vdW single points on 3 structures in the DFT code, with a search for lower electronic states, 2 runs (148 atoms): 1,128 to 4,413 s each on 32 vCPUs (AMD EPYC, Intel Xeon).", "RPBE single points on 3 structures in the DFT code, with a search for lower electronic states, 2 runs (148 atoms): 2,274 to 2,448 s each on 32 vCPUs (AMD EPYC, Intel Xeon).", "a run of the DFT code that needed more memory, 4 runs (148 atoms): 1,259 to 5,092 s each on 60 vCPUs (AMD EPYC, Intel Xeon).", "r²SCAN+rVV10 single points on 3 structures in the DFT code, with a search for lower electronic states, 2 runs (148 atoms): 10,454 to 18,287 s each on 32 vCPUs (Intel Xeon).", "r²SCAN+rVV10 force constants by finite differences in the DFT code, 15 runs (148 atoms): 3,944 to 12,768 s each on 32 vCPUs (AMD EPYC, Intel Xeon).", "r²SCAN+rVV10 force constants by finite differences in the DFT code (40 atoms): 2,478 s on 16 vCPUs (AMD EPYC)."]}